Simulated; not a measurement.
{"series": "CHCHCHCHCCHC*, on the clean faces of conductors", "what_changes": "the face", "about": "These values are gathered from the members' own records, and the series may have further members that aren't given here. A pair of members is compared in the methods that have both. The methods disagree on it if two put it in opposite orders, each by more than any stated margin, and it's otherwise too close to tell if one is within that margin. Signs are counted likewise. A percentage is null where the mean size is within the margin. Agreement between methods doesn't show that they're right.", "quantities": [{"quantity": "the energy of 7 CH4(g) → CHCHCHCHCCHC* + 11.5 H2(g), in eV", "methods_and_checks": ["Plane-wave PAW DFT. rev-vdW-DF2 made the structures and vibrations, from starts that learned potentials proposed, and r²SCAN+rVV10, optB88-vdW and RPBE are single points on those structures. optB88-vdW is close kin to rev-vdW-DF2, so their agreement shows little, and RPBE has no dispersion, so it binds large fragments too weakly. A star marks what is adsorbed. Each fragment is alone in its cell on a clean face, where a film that grows is crowded and rough. Energies are electronic, with no zero-point energy unless they say so. Against 9 binding energies of H, O and small molecules on Ru, Rh and Ir, derived from measurements, the mean absolute error was 0.33 eV (29% of the mean size) in rev-vdW-DF2, 0.49 (43%) in r²SCAN+rVV10, 0.33 (29%) in optB88-vdW and 0.29 (25%) in RPBE. In rev-vdW-DF2, all of them were too strong. RPBE's error is mostly that of NH₃ and two alkanes, which it binds too weakly or not at all. In rev-vdW-DF2, 7 differences between them of over 0.2 eV (0.61 on average) were 25% off, and 100% had the right sign. So rev-vdW-DF2 missed our pass mark (0.2 eV and 25%, with differences under 50% off and 85% right in sign). Trends between faces are barely tested. No measured case had a halogen, a precursor or a large ligand, or was on Mo or a compound."], "members": [{"member": "Ir(111)", "rev-vdW-DF2": 6.14, "r²SCAN+rVV10": 6.71, "optB88-vdW": 6.44, "RPBE": 8.83}, {"member": "Ni(111)", "rev-vdW-DF2": 7.45, "r²SCAN+rVV10": 8.34, "optB88-vdW": 7.64, "RPBE": 10.25}, {"member": "Rh(111)", "rev-vdW-DF2": 6.32, "r²SCAN+rVV10": 6.95, "optB88-vdW": 6.56, "RPBE": 9.04}, {"member": "Ru(10-11)", "rev-vdW-DF2": 5.3, "r²SCAN+rVV10": 5.97, "optB88-vdW": 5.58, "RPBE": 8.04}], "agreement": {"margin": 0.05, "all methods but RPBE": {"on_each_member's_sign": {"agree": 4, "disagree": 0}, "on_each_pair's_order": {"agree": 6, "disagree": 0}}, "all methods": {"on_each_member's_sign": {"agree": 4, "disagree": 0}, "on_each_pair's_order": {"agree": 6, "disagree": 0}}, "r²SCAN+rVV10 against rev-vdW-DF2": {"on_each_member's_sign": {"agree": 4, "disagree": 0}, "on_each_pair's_order": {"agree": 6, "disagree": 0}, "mean_difference": 0.69, "mean_absolute_difference_as_percent_of_the_mean_size": 10.9, "mean_absolute_difference_in_changes_between_members_as_percent_of_their_mean_size": 15.1}, "optB88-vdW against rev-vdW-DF2": {"on_each_member's_sign": {"agree": 4, "disagree": 0}, "on_each_pair's_order": {"agree": 6, "disagree": 0}, "mean_difference": 0.252, "mean_absolute_difference_as_percent_of_the_mean_size": 4.0, "mean_absolute_difference_in_changes_between_members_as_percent_of_their_mean_size": 5.6}, "RPBE against rev-vdW-DF2": {"on_each_member's_sign": {"agree": 4, "disagree": 0}, "on_each_pair's_order": {"agree": 6, "disagree": 0}, "mean_difference": 2.74, "mean_absolute_difference_as_percent_of_the_mean_size": 43.4, "mean_absolute_difference_in_changes_between_members_as_percent_of_their_mean_size": 5.3}}}]}